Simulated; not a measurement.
{"formula": "ErRu2P2", "space_group": "I4/mmm", "property": "orbital make-up of the electronic states", "method": {"name": "r²SCAN, with Löwdin's projections of the states", "program": "our DFT code", "known_error": "In our tests on 61 crystals, our DFT code and VASP agreed within 0.05 eV on a centre and 1 point on a share nine times in ten, but another choice of orbitals often changes a share by 10 to 60% of itself, and typically moves a centre by 0.1 eV, or by 0.3 for an early metal's d and 0.7 for a metal's p."}, "notes": ["Our DFT code projects the states on free atoms' orbitals, made orthogonal by Löwdin's method, and our own script averages over energy, so counts and shares are approximate.", "A shell's centre is the mean energy of the middle 80% of its filled states, over all its element's atoms, and its marks are the means around their 10% and 90% points. Its count includes its share of the bonds, so a formally empty shell has one too.", "Energies are from the Fermi level, and states are counted down to −12 eV, or −17 for Er 5d and P 3p. A shell may have gaps between its marks, so its centre is a mean and needn't be a level. Weight in a distant band can pull a mark far out, and the centre too.", "Densities of states are of both spins, and are converged to about 5%, except beside narrow peaks and in dips. Those at the Fermi level are averaged over about 0.1 eV, so beside a steep edge they take in its tail.", "The rest of the states lies in shells that aren't named, such as most elements' outer s, or in no orbital, as between the atoms. Most metals' empty p shells aren't projected on, so their neighbours' counts and shares take in part of that weight.", "The d shell of Er is wide enough to take in part of the neighbours' states, so its weight in the filled states and at the Fermi level can be too high.", "The remaining notes are on the crystal's structure and ground state.", "Er is calculated as trivalent, with its 4f electrons held in the core, so their moment and levels are left out. Its PAW file is pslibrary's, regenerated with an added f projector that was set by agreement with VASP."], "values": {"filled_shells": {"Er 5d": {"electrons_per_atom": 2.1, "centre_eV": -3.49, "lower_mark_eV": null, "upper_mark_eV": -0.6}, "Ru 4d": {"electrons_per_atom": 7.4, "centre_eV": -3.32, "lower_mark_eV": -6.4, "upper_mark_eV": -1.1}, "P 3p": {"electrons_per_atom": 3.4, "centre_eV": -5.65, "lower_mark_eV": -7.9, "upper_mark_eV": -2.7}}, "states_at_the_fermi_level_per_eV_per_atom": 0.36, "mean_states_per_eV_per_atom_in_ranges_from_the_fermi_level": {"−1.5 to 0 eV": 0.49, "−0.3 to 0 eV": 0.37, "0 to 0.3 eV": 0.29, "0 to 1.5 eV": 0.48}, "shares_at_the_fermi_level_percent": {"Ru 4d": 50, "Er 5d": 22, "P 3p": 15, "the rest": 13}, "states_at_the_fermi_level_per_eV_per_atom_of_its_element": {"Er 5d": 0.39, "Ru 4d": 0.45, "P 3p": 0.13}}, "structure": {"cell": {"a": 4.023, "c": 9.444}, "sites": [["Er", "2a", 0, 0, 0], ["Ru", "4d", 0, 0.5, 0.25], ["P", "4e", 0, 0, 0.3757]], "relaxed_in": "r²SCAN", "starting_structure": "a calculated one from the Materials Project"}, "ground_state": {"method": "r²SCAN", "program": "our DFT code", "energy_above_hull_meV_per_atom": 0, "magnetic_order_without_4f_moments": "none"}, "notes_on_the_results": {"notes": ["Part of Er 5d lies far down, among the s bands, which pull its lower mark down to −9.9 eV, so that isn't given as a value.", "Within 1.5 eV of the Fermi level the density of states, per eV and atom and averaged over about 0.1 eV, is highest (0.88) at −1.30 eV. Within 1.5 eV of the Fermi level it is lowest (0.29) at +0.20 eV."]}, "run_times": {"this_property": ["Our DFT code, r²SCAN single point with density of states (5 atoms, 10×10×10 k-mesh, 18×18×18 k-mesh for the density of states): 24 s on 4 vCPUs (AMD EPYC)."]}}